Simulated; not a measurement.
{"formula": "BiMn4Se8", "space_group": "R-3m", "property": "magnetocrystalline anisotropy and orbital moments", "method": {"name": "r²SCAN with spin–orbit coupling, in the projected form, by second variation, summed by tetrahedra, without the spins' canting", "program": "dft", "known_error": "On 20 ferromagnetic metals in our tests, given their measured structures and orders, it had the measured easy direction for 16 and the anisotropy constant within a factor of two for 10, but another order can reverse its sign. r²SCAN has no unique form for spins that can tilt. On 60 random magnets with small cells, in the DFT code but with smearing, older PAW data and coarser k-meshes, the spin–orbit part in its multicollinear form, which we trust less, differed from the projected form's by a median of 21%, and had the other sign for 6."}, "notes": ["The anisotropy is for 0 K, and includes the dipolar energy. We haven't tested the orbital moments against measurements.", "An element's sites are numbered as they come in the structure.", "The remaining notes are on the crystal's structure and ground state.", "Without a U, r²SCAN+rVV10 can turn an insulating sulfide or selenide with moments into a metal, as r²SCAN did GaV₄S₈ in our tests, though most such metals had no gap in HSE06 either.", "r²SCAN+rVV10 can give a metal moments that are too large, or that the real one lacks, and can choose the wrong order."], "caution": "Some of these results are doubtful; see the notes after them.", "values": {"anisotropy_constant_MJ_per_m3": -0.38, "anisotropy_energy_meV_per_magnetic_atom": -0.19, "easy_plane_at_right_angles_to": "c", "direction_is_clear_of_the_k_point_error": true, "field_that_turns_it_out_of_the_plane_T": 1.7, "spin_magnetisation_T": 0.56, "orbital_moments_μB": {"spins along c": {"Bi": -0.053, "Mn1": 0.024, "Mn2": 0.026, "Se1": 0.015, "Se2": 0.013}, "spins along a": {"Bi": -0.043, "Mn1": 0.023, "Mn2": 0.023, "Se1": 0.017, "Se2": 0.015}}}, "structure": {"cell": {"a": 7.352, "c": 20.124}, "sites": [["Bi", "3a", 0, 0, 0], ["Mn", "3b", 0, 0, 0.5], ["Mn", "9d", 0.5, 0, 0.5], ["Se", "6c", 0, 0, 0.2346], ["Se", "18h", 0.1682, 0.8318, 0.0952]], "relaxed_in": "r²SCAN+rVV10", "starting_structure": "a calculated one from the Alexandria database"}, "ground_state": {"method": "r²SCAN+rVV10", "program": "dft", "energy_above_hull_meV_per_atom": 66, "magnetic_order": "ferromagnetic"}, "notes_on_the_results": {"notes": ["Spin–orbit coupling is added to the collinear state by second variation. In r²SCAN the spin moments within atomic spheres are Bi 0.15, Mn1 4.03, Mn2 3.69, Se1 −0.19, Se2 −0.10 μB.", "The spins lie in the plane at right angles to c. Along c they cost 0.187 meV per magnetic atom more, so K = −0.382 MJ/m³, to within about 0.049 from the k-points and how they are summed.", "In meV per magnetic atom, the energy along a less that along c is made of −0.073 from spin–orbit coupling in second variation with smearing, −0.048 from removing the smearing and −0.067 from the dipolar fields between the atoms (without a sample's shape). Half the change in each element's spin–orbit energy is Bi −0.237, Mn +0.083, Se +0.074. That splits what two elements cause together equally between them, and would add up to the first part if second order were exact. The shares leave out what removing the smearing adds, so they are at best a rough guide to which element causes the anisotropy.", "Orbital moments are means over a site's atoms, projected on orthogonalised (Löwdin) atomic orbitals, in second variation, and positive where parallel to the atom's spin.", "As a magnet it has no easy axis, and so no magnetic hardness.", "The elements' parts nearly cancel, so second variation may be far off a self-consistent result.", "The dipolar part is summed over the spin density of the run without spin–orbit coupling. It leaves out each atom's field on itself, taking an atom to be all the points that lie nearest to it. With touching spheres as the atoms, it would be −0.066 meV per magnetic atom, in place of −0.067.", "In its projected form, r²SCAN sees the spin density only along the direction that is being tested, so a tilt of the spins away from that direction has no exchange field. Symmetry lets the spins cant when they lie along some of these directions. The projected form leaves out the energy of that canting, which can exceed the whole anisotropy, and reverse its sign.", "The finest k-mesh has 3,375 points. The directions' energies are summed on it by tetrahedra, which have no smearing but converge more slowly with the k-mesh. The density, the spin and orbital moments and the elements' shares have a Gaussian smearing of 0.1 eV. The PAW data and the cutoff, of 528 eV, are the defaults of the DFT code.", "The remaining notes are on the crystal's structure and ground state.", "The Mn ions lie on a symmetry axis and, by a rough count from the net moment, may have their d level partly filled, and no run started from a Jahn–Teller distortion that alternates from ion to ion. So r²SCAN+rVV10 could have missed a gap that needs such a distortion, or an order of the orbitals or charges."]}, "run_times": {"this_property": ["r²SCAN single point (13 atoms, 5×5×5 k-mesh, spin-polarised): 61 s on 4 vCPUs (Intel Xeon).", "NumPy and SciPy, dipolar sum over the spin density: 20 s on 4 vCPUs (Intel Xeon).", "r²SCAN single point with force-theorem magnetic anisotropy, continued from the converged state, 2 runs (13 atoms, 5×5×5 k-mesh, spin-polarised): 9.9 min (10×10×10 k-mesh for the non-self-consistent bands) and 21 min (15×15×15 k-mesh for the non-self-consistent bands) on 4 vCPUs (Intel Xeon).", "Together these used 2.2 vCPU-hours."]}}